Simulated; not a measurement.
{"formula": "ZrMn3", "space_group": "R-3m", "property": "magnetic ground state among collinear orders", "method": {"name": "r²SCAN", "program": "dft", "known_error": "On metals of V to Ni other than oxides and halides in our tests, it told rightly whether a magnet has a net moment or is an antiferromagnet in 82 of 96, made strong magnets' net moments 14% too large on average, and gave moments to 13 of 22 that have no magnetic order. Its competing phases and elements may have used any of our builds. Put on one zero, their energies agreed within 0.13 meV per atom in nine of ten, but about one magnetic run in fifty ended in another state."}, "notes": ["The moments are spins alone, and a site's is that within a sphere whose radius is about 0.4 of its atom's shortest bond.", "A label such as Zr2 counts that element's sites, in the structure's order.", "Plain r²SCAN's moments in the antiferromagnetic metals that we tested were about right where the measured ones are large, but 1 to 2 μB too high where those are about 2 μB or less. Plain r²SCAN also gives moments, small or large, to many metals that have no magnetic order.", "r²SCAN's large moments on Mn made several metals' volumes over 5% too large in our tests."], "caution": "Some of these results are doubtful; see the notes after them.", "structure": {"cell": {"a": 5.199, "c": 24.655}, "sites": [["Zr", "3a", 0, 0, 0], ["Zr", "6c", 0, 0, 0.1393], ["Mn", "3b", 0, 0, 0.5], ["Mn", "6c", 0, 0, 0.3364], ["Mn", "18h", 0.1623, 0.8377, 0.249]], "relaxed_in": "r²SCAN", "starting_structure": "a calculated one from the Alexandria database"}, "values": {"magnetic_order": "antiferromagnetic", "kind_of_order_is_decided_in_this_method": true, "net_moment_μB_per_formula_unit": 0.0, "site_moments_μB": {"Zr2": [0.25, -0.25], "Mn1": [3.18, -3.18], "Mn2": [3.4, -3.4], "Mn3": [3.32, -3.32, 3.15, -3.15]}, "list_of_orders": [{"order": "the ground state's order (spins opposed in all of the Mn2–Mn3 pairs at 2.53 Å, 2/3 of the Mn3–Mn3 pairs at 2.53 Å and all of the Mn1–Mn3 pairs at 2.55 Å)", "energy_meV_per_magnetic_atom": -203}, {"order": "spins opposed in all of the Mn2–Mn3 pairs at 2.53 Å, none of the Mn3–Mn3 pairs at 2.53 Å and all of the Mn1–Mn3 pairs at 2.55 Å", "energy_meV_per_magnetic_atom": -156}, {"order": "spins opposed in 2/3 of the Mn2–Mn3 pairs at 2.53 Å, 2/3 of the Mn3–Mn3 pairs at 2.53 Å and 2/3 of the Mn1–Mn3 pairs at 2.55 Å", "energy_meV_per_magnetic_atom": -148}, {"order": "parallel spins on Mn1, Mn2 and Mn3 with Zr1 and Zr2 opposed", "energy_meV_per_magnetic_atom": 0}]}, "ground_state": {"method": "r²SCAN", "program": "dft", "energy_above_hull_meV_per_atom": 49}, "notes_on_the_results": {"notes": ["By their coarse meshes of k-points, the list's energies can be several meV off.", "Spins are opposed in all of the Mn2–Mn3 pairs at 2.53 Å and in 2/3 of the Mn3–Mn3 pairs at 2.53 Å.", "This is the lowest state found from 68 collinear starts. The list's distances and energies, per Mn, are from rougher runs with fewer k-points, on one structure close to the final one. With the two compared states relaxed and with the full k-points, this state lies 161 meV per Mn below the state whose large Mn spins are parallel. The list leaves out further states, from −96 up.", "In its magnetic order, a distortion strains the crystal by up to 1.2% and shifts atoms by up to 0.09 Å, which is averaged out in the structure that is given."]}}